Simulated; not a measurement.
{"formula": "MoO3", "space_group": "Pc", "property": "Pockels effect", "method": {"name": "r²SCAN perturbation theory for χ⁽²⁾, the Raman tensors and the Born charges, and r²SCAN+rVV10 finite displacements for the vibrations at Γ, in a clamped cell at 0 K and at low optical frequency", "program": "The DFT code, with our own scripts for combining those by Veithen, Gonze and Ghosez's formula", "known_error": "In our tests on ten bulk crystals with gaps over 1.5 eV in r²SCAN, a main entry was typically 16% from the measured one and 0.6 to 1.3 times it, but three or four times off against films of AlN and GaN, and other entries were rougher."}, "notes": ["r is in Voigt's notation, with x, y and z along a, b and c. Symmetry gives the entries that aren't listed, and all change sign in the inverted crystal.", "Each largest value is over all polarisations of the light and directions of the field. The field's sense, which isn't given, is the one that makes r positive, and its parts' signs follow that.", "A field E changes the refractive index n by −n³rE/2.", "A direction in square brackets is a lattice vector's.", "The electrons' and the ions' parts are given for the six largest entries only.", "The remaining notes are on the crystal's structure and ground state.", "The gap in r²SCAN+rVV10 is typically 20 to 30% too narrow, by our tests."], "caution": "The crystal's structure or ground state is in some doubt; see the notes after the results.", "structure": {"cell": {"a": 7.474, "b": 5.168, "c": 5.364, "beta": 90.73}, "sites": [["Mo", "2a", 0, 0.2684, 0], ["Mo", "2a", 0.4997, 0.2498, 0.0074], ["O", "2a", 0.0689, 0.452, 0.6666], ["O", "2a", -0.018, 0.0423, 0.2409], ["O", "2a", 0.2742, 0.1612, -0.0282], ["O", "2a", 0.5693, -0.0465, 0.7526], ["O", "2a", 0.4804, 0.548, 1.1624], ["O", "2a", 0.7732, 0.3379, 0.942]], "relaxed_in": "r²SCAN+rVV10", "starting_structure": "a calculated one from the Alexandria database"}, "values": {"largest_r_pm_per_V": 36.1, "largest_n3r_pm_per_V": 453, "largest_n3r_over_the_permittivity_along_the_field_pm_per_V": 24.0, "of_the_largest_r": {"light_polarised": "at θ = 41° from z and φ = 96° from x", "field": "at θ = 50° from z and φ = 81° from x", "electrons_part_pm_per_V": 6.67, "ions_part_pm_per_V": 29.5, "clamped_permittivity_along_the_field": 23.4, "vibrations_that_give_most": [{"frequency_cm-1": 94, "part_pm_per_V": 5.8, "kinetic_energy": "81% on O and 19% on Mo"}, {"frequency_cm-1": 689, "part_pm_per_V": 3.39, "kinetic_energy": "92% on O"}, {"frequency_cm-1": 94, "part_pm_per_V": 3.09, "kinetic_energy": "93% on O"}]}, "of_the_largest_n3r_over_the_permittivity": {"light_polarised": "along [011]", "field": "at θ = 33° from z and φ = 133° from x", "refractive_index": 2.328, "r_pm_per_V": 28.1, "electrons_part_pm_per_V": 6.16, "ions_part_pm_per_V": 22.0, "clamped_permittivity_along_the_field": 14.8, "vibrations_that_give_most": [{"frequency_cm-1": 94, "part_pm_per_V": 3.06, "kinetic_energy": "81% on O and 19% on Mo"}, {"frequency_cm-1": 335, "part_pm_per_V": 2.68, "kinetic_energy": "79% on O and 21% on Mo"}]}, "r_pm_per_V": {"r11": -33.9, "r42": 27.2, "r33": 27.0, "r23": 18.3, "r13": -7.55, "r31": 5.36, "r21": 4.22, "r62": -3.77, "r53": -3.3, "r51": 3.23}, "electrons_parts_pm_per_V": {"r11": -6.78, "r42": 4.4, "r33": 6.2, "r23": 3.86, "r13": 0.3, "r31": -0.33}, "ions_parts_pm_per_V": {"r11": -27.2, "r42": 22.8, "r33": 20.8, "r23": 14.4, "r13": -7.85, "r31": 5.69}, "refractive_indices_for_light_polarised": {"at θ = 39° from z and φ = 180° from x": 2.18, "along b": 2.404, "at θ = 51° from z and φ = 0° from x": 2.426}}, "measured": ["Measured on MoO3 (Pnma): refractive index 2.3."], "ground_state": {"method": "r²SCAN+rVV10", "program": "dft", "energy_above_hull_meV_per_atom": 17, "magnetic_order": "none"}, "notes_on_the_results": {"notes": ["The electrons' response keeps r²SCAN's own gap, which is about 2.7 eV on its k-mesh, though a mesh can miss the band edges. The cell is clamped, as above its acoustic resonances, so the part that a piezoelectric strain adds is left out.", "The product n³r is largest for about the same light and field as r.", "The remaining notes are on the crystal's structure and ground state.", "The crystal's relaxation moved far from the starting structure.", "The crystal's strongest bonds, judged by their lengths, formed layers before its relaxation, and now form a three-dimensional network.", "The crystal lies 17 meV per atom above another structure of this formula, in space group P2_1/c."]}, "run_times": {"this_property": ["r²SCAN DFPT Raman tensors and χ⁽²⁾ with their ground state (16 atoms, 75 k-points, further k-points of its own for the field's response): 1.7 min on 16 vCPUs (AMD EPYC).", "r²SCAN+rVV10 finite-difference Γ-point phonons with their ground state (16 atoms, 72 k-points): 2.9 min on 16 vCPUs (AMD EPYC).", "r²SCAN DFPT permittivity and Born charges with their ground state (16 atoms, 72 k-points, further k-points of its own for the field's response): 21 s on 16 vCPUs (AMD EPYC).", "Together these used 79 vCPU-minutes."]}}